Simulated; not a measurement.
{"formula": "CaAu4Zn2Ga", "space_group": "R-3m", "property": "relaxed structure and formation energy", "method": {"name": "r²SCAN", "program": "dft", "known_error": "On alloys and other crystals with few anions or none in our tests, it missed measured formation enthalpies by 0.05 eV per atom and volumes by 1.5% on average. Its competing phases and elements may have used any of our builds. Put on one zero, their energies agreed within 0.13 meV per atom in nine of ten, but about one magnetic run in fifty ended in another state."}, "notes": ["A learned potential took the relaxation's first steps, and DFT finished it. No distortion of lower symmetry was looked for, except any that an order of spins or orbitals brings, so the crystal may be unstable against one.", "The values with spin–orbit coupling rest on a further run, with no atom moved. All the others leave it out.", "The hull is built from a list of measured and predicted phases of these elements, in the same method. Most of those were relaxed by a learned potential and then loosely by DFT, which in a few left the potential's cell as it was.", "In our tests the cohesive energies of 22 transition metals missed by 0.4 eV per atom on average, and a compound carries its elements' errors in proportion.", "The states at the Fermi level are averaged over about 0.1 eV.", "A label such as Au1 counts that element's sites, in the structure's order.", "The formation energy is relative to fcc Ca, fcc Au, hcp Zn and α-Ga.", "Our list of phases has no other structure of this formula, so none was compared."], "structure": {"cell": {"a": 4.418, "c": 26.515}, "sites": [["Ca", "3a", 0, 0, 0], ["Au", "6c", 0, 0, 0.1309], ["Au", "6c", 0, 0, 0.4001], ["Zn", "6c", 0, 0, 0.2505], ["Ga", "3b", 0, 0, 0.5]], "relaxed_in": "r²SCAN", "before_relaxation": {"source": "a calculated one from the Alexandria database", "space_group": "R-3m", "cell": {"a": 4.515, "c": 25.969}, "sites": [["Ca", "3a", 0, 0, 0], ["Au", "6c", 0, 0, 0.1295], ["Au", "6c", 0, 0, 0.3969], ["Zn", "6c", 0, 0, 0.2517], ["Ga", "3b", 0, 0, 0.5]]}}, "values": {"formation_energy_eV_per_atom": -0.364, "energy_above_hull_meV_per_atom": 101, "cohesive_energy_eV_per_atom": 3.06, "band_gap_eV": 0.0, "states_at_fermi_level_per_eV_per_atom": 0.34, "unenhanced_sommerfeld_coefficient_mJ_per_K2_per_mol_of_atoms": 0.79, "density_g_per_cm3": 11.43, "volume_Å3_per_atom": 18.68, "magnetic_order": "none", "formation_energy_with_spin_orbit_eV_per_atom": -0.369, "band_gap_with_spin_orbit_eV": 0.0, "states_at_fermi_level_with_spin_orbit_per_eV_per_atom": 0.34, "dimensions_of_bonding": 3, "is_polar": false, "nearest_neighbours_Å": {"Au–Zn": 2.59, "Au–Ga": 2.65, "Ca–Au": 3.11}, "neighbours": {"Ca": "8 Au (6 at 3.11 and 2 at 3.47 Å) and 6 Zn at 3.37 Å", "Au1": "3 Ga at 2.72 Å, 4 Zn (3 at 2.85 and 1 at 3.17 Å), 6 Au (3 at 3.07 and 3 at 3.18 Å) and 1 Ca at 3.47 Å", "Au2": "3 Zn at 2.59 Å, 1 Ga at 2.65 Å, 3 Au at 3.07 Å and 3 Ca at 3.11 Å", "Zn": "7 Au (3 at 2.59, 3 at 2.85 and 1 at 3.17 Å) and 3 Ca at 3.37 Å", "Ga": "8 Au (2 at 2.65 and 6 at 2.72 Å) [cube]"}, "shortest_distances_of_other_pairs_Å": {"Zn–Ga": 3.38}, "lowest_mixture_of_other_formulas": [{"formula": "AuZn", "space_group": "P2_13", "share_of_atoms": 0.35, "formation_energy_eV_per_atom": -0.232, "structure_is_by_analogy": true}, {"formula": "Ca2Au6Zn3", "space_group": "R-3c", "share_of_atoms": 0.275, "formation_energy_eV_per_atom": -0.567, "structure_is_by_analogy": true}, {"formula": "CaAu2Ga2", "space_group": "P4/nmm", "share_of_atoms": 0.25, "formation_energy_eV_per_atom": -0.605, "structure_is_by_analogy": true}, {"formula": "CaAu3Ga", "space_group": "Pa-3", "share_of_atoms": 0.125, "formation_energy_eV_per_atom": -0.614, "structure_is_from": "the Materials Project"}], "energy_above_that_mixture_meV_per_atom": 101}, "notes_on_the_results": {"notes": ["The AuZn in the mixture lies 10 meV per atom below a measured form, which is in space group Pm-3m (COD 1510322).", "No lower state came from starting with parallel spins."]}, "run_times": {"relaxation_and_ground_state": ["The learned potential PET-MAD, first guess at the structure, which DFT may not use (8 atoms): 10 s on 4 vCPUs (AMD EPYC).", "r²SCAN single point, 5 runs (8 atoms): from 8 s (256 k-points, light settings) to 15 s (722 k-points) on 4 vCPUs (AMD EPYC), summing to 55 s.", "r²SCAN relaxation (8 atoms, 338 k-points, 5 steps): 6 s on 16 vCPUs (AMD EPYC).", "r²SCAN single point with band energies (8 atoms, 392 k-points, bands at 156 k-points): 9 s on 16 vCPUs (AMD EPYC).", "r²SCAN single point with density of states (8 atoms, 196 k-points, 1,568-point k-mesh for the density of states): 19 s on 4 vCPUs (AMD EPYC).", "r²SCAN+SOC single point with density of states (8 atoms, 196 k-points, 1,568-point k-mesh for the density of states): 28 s on 16 vCPUs (AMD EPYC).", "Together these used 17 vCPU-minutes."]}}